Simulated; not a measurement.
{"solid": "Pd8Al21", "about": "A crystal that was calculated as a possible film or rival in conductors' atomic layer deposition. It may be unstable, or no solid at these temperatures. It was relaxed from a database's structure, with no shaking. No other forms were searched, so this needn't be the lowest or the usual one.", "method": "Plane-wave PAW DFT, with no Hubbard U or spin–orbit coupling. rev-vdW-DF2 made the structures, and the other functionals are single points on those. Each energy had a search for lower electronic states, and is extrapolated to no smearing. optB88-vdW is close kin to rev-vdW-DF2, so their agreement shows little, and RPBE has no dispersion, which leaves layered and molecular crystals strained or unbound. Every functional's thermal terms come from rev-vdW-DF2's harmonic phonons (by phonopy), at a fixed volume, with no electronic, magnetic or configurational entropy. Melting, sublimation and other changes of phase are ignored.", "lab_check": "Against 26 measured enthalpies of formation of silicides and aluminides, the mean absolute error was 0.032 eV an atom (5.9% of the mean size) in rev-vdW-DF2, 0.046 (8.6%) in r²SCAN+rVV10, 0.049 (9.1%) in optB88-vdW and 0.026 (4.8%) in RPBE. In rev-vdW-DF2, 226 differences between them of over 0.1 eV an atom (0.29 on average) were 15% off, and 100% had the right sign. So rev-vdW-DF2 met our pass mark (0.07 eV an atom and 15%, with differences under 50% off and 85% right in sign). Other solids weren't checked.", "formation_in_eV_an_atom": {"from": "solid Pd and solid Al", "static_energy": {"rev-vdW-DF2": -0.555, "r²SCAN+rVV10": -0.55, "optB88-vdW": -0.562, "RPBE": -0.535}, "agreement_on_that": "The methods agree on the sign, and range over 0.03 eV an atom, or 5% of their mean.", "enthalpy_at_298_K": {"rev-vdW-DF2": -0.553, "r²SCAN+rVV10": -0.549, "optB88-vdW": -0.561, "RPBE": -0.534}, "free_energy_at_200_°C": {"rev-vdW-DF2": -0.546, "r²SCAN+rVV10": -0.541, "optB88-vdW": -0.553, "RPBE": -0.526}, "free_energy_at_300_°C": {"rev-vdW-DF2": -0.544, "r²SCAN+rVV10": -0.54, "optB88-vdW": -0.551, "RPBE": -0.524}, "free_energy_at_400_°C": {"rev-vdW-DF2": -0.542, "r²SCAN+rVV10": -0.538, "optB88-vdW": -0.55, "RPBE": -0.523}}, "in_rev-vdW-DF2": {"space_group": "I4_1/a (88)", "volume_in_Å³_an_atom": 15.76, "shortest_distances_in_Å": {"Al–Al": 2.679, "Al–Pd": 2.541}, "structure": {"cell": {"a_Å": 10.674, "b_Å": 10.674, "c_Å": 10.674, "alpha": 104.698, "beta": 104.698, "gamma": 119.509}, "fractional_positions": "Al 0.0000 0.0000 0.0000; Al 0.7500 0.2500 0.5000; Al 0.5469 0.6898 0.0361; Al 0.2608 0.7969 0.3571; Al 0.4398 0.9037 0.6429; Al 0.6537 0.5108 0.9639; Al 0.2031 0.5602 0.4639; Al 0.4892 0.4531 0.1429; Al 0.3102 0.3463 0.8571; Al 0.0963 0.7392 0.5361; Al 0.8036 0.6384 0.3393; Al 0.2143 0.0536 0.6652; Al 0.3884 0.5491 0.3348; Al 0.2991 0.4643 0.6607; Al 0.9464 0.6116 0.1607; Al 0.5357 0.1964 0.8348; Al 0.3616 0.7009 0.1652; Al 0.4509 0.7857 0.8393; Al 0.7573 0.7646 0.5722; Al 0.9351 0.0073 0.4927; Al 0.5146 0.4424 0.5073; Al 0.1924 0.1851 0.4278; Al 0.9927 0.4854 0.9278; Al 0.8149 0.2427 0.0073; Al 0.2354 0.8076 0.9927; Al 0.5576 0.0649 0.0722; Al 0.7619 0.9889 0.7913; Al 0.7205 0.0119 0.2730; Al 0.7389 0.4475 0.7270; Al 0.1975 0.9705 0.2087; Al 0.9881 0.2611 0.7087; Al 0.0295 0.2381 0.2270; Al 0.0111 0.8025 0.7730; Al 0.5525 0.2795 0.2913; Al 0.6798 0.7015 0.8348; Al 0.5950 0.9298 0.4783; Al 0.4515 0.1167 0.5217; Al 0.8667 0.8450 0.1652; Al 0.0702 0.5485 0.6652; Al 0.1550 0.3202 0.0217; Al 0.2985 0.1333 0.9783; Al 0.8833 0.4050 0.3348; Pd 0.8123 0.5358 0.5380; Pd 0.0244 0.0623 0.7765; Pd 0.2858 0.2479 0.2235; Pd 0.9979 0.2744 0.4620; Pd 0.9377 0.7142 0.9620; Pd 0.7256 0.1877 0.7235; Pd 0.4642 0.0021 0.2765; Pd 0.7521 0.9756 0.0380; Pd 0.1077 0.4932 0.1858; Pd 0.6719 0.3577 0.1145; Pd 0.2432 0.5574 0.8855; Pd 0.3074 0.9219 0.8142; Pd 0.6423 0.7568 0.3142; Pd 0.0781 0.8923 0.3855; Pd 0.5068 0.6926 0.6145; Pd 0.4426 0.3281 0.6858"}, "phonons": {"atoms_in_the_supercell": 58, "highest_in_cm⁻¹_with_no_LO–TO_splitting": 377, "zero_point_energy_in_eV_an_atom": 0.038, "entropy_at_298_K_in_J/K_a_mole_of_formula_units": 833.5}}, "doubts": ["All four functionals make solid Pd a weak ferromagnet, which the real metal isn't. The energies of formation count from that state."], "run_times": ["rev-vdW-DF2 relaxation of a crystal (58 atoms): 96 s on 16 vCPUs (Intel Xeon).", "rev-vdW-DF2 single point, with a search for lower electronic states (58 atoms): 106 s on 16 vCPUs (AMD EPYC).", "r²SCAN+rVV10 single point, with a search for lower electronic states (58 atoms): 166 s on 16 vCPUs (AMD EPYC).", "optB88-vdW single point, with a search for lower electronic states (58 atoms): 77 s on 16 vCPUs (AMD EPYC).", "RPBE single point, with a search for lower electronic states (58 atoms): 85 s on 16 vCPUs (AMD EPYC).", "rev-vdW-DF2 forces for phonopy's finite displacements, in the DFT code (58 atoms): 856 s on 16 vCPUs (Intel Xeon)."]}